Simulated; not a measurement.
{"formula": "YCrO3", "space_group": "C2/c", "property": "refractive index and optical absorption", "method": {"name": "r²SCAN+U by independent particles, moved to HSE06's gap, without excitons, local fields, phonons or spin–orbit coupling", "program": "dft", "known_error": "We have no test on magnets, and in our tests on 54 other crystals with direct gaps over 1.2 eV, it missed the refractive index measured below the gap by 3% on average."}, "notes": ["In a magnet one shift for all transitions is crude, and those within an ion's own shell, which colour many such crystals, are missing.", "The onsets share the error of HSE06's gap. In our tests on 44 magnetic insulators of 3d metals, HSE06 missed the measured gap, mostly an edge of absorption, by 0.7 eV on average, and was usually too wide.", "The remaining notes are on the crystal's structure and ground state.", "In our tests on oxides, the gap in r²SCAN with a U missed measured ones by 0.5 eV on average, and was about as often too wide as too narrow.", "r²SCAN+U can choose the wrong magnetic order, or give one to a crystal that really has none."], "caution": "The crystal's structure or ground state is in some doubt; see the notes after the results.", "values": {"refractive_index_at_long_wavelengths": 2.1, "electronic_permittivity": 4.43, "refractive_index_at_589_nm": 2.15, "refractive_index_at_589_nm_by_polarisation": {"at 30° from c": 2.13, "along b": 2.14, "at 50° from a": 2.17}, "birefringence_at_long_wavelengths": 0.043, "birefringence_at_589_nm": 0.043, "abbe_number": 36, "onset_of_direct_absorption_at_1_per_μm_eV": 4.67, "onset_above_band_gap_eV": 0.46, "onset_of_direct_absorption_at_10_per_μm_eV": 5.22, "direct_absorption_at_589_nm_per_μm": 0, "efficiency_of_an_ideal_solar_cell_0.5_μm_thick_by_direct_absorption_percent": 0.0}, "structure": {"cell": {"a": 9.385, "b": 5.37, "c": 9.312, "beta": 109.89}, "sites": [["Y", "8f", 0.1368, 0.2159, 0.6352], ["Cr", "4c", 0.25, 0.25, 0], ["Cr", "4e", 0, 0.2643, 0.25], ["O", "8f", 0.071, 0.2368, 0.0706], ["O", "8f", 0.1511, 0.479, 0.8342], ["O", "8f", 0.1618, 0.0219, 0.3543]], "relaxed_in": "r²SCAN+U (U = 1 eV on Cr)", "starting_structure": "a calculated one from the Alexandria database"}, "ground_state": {"method": "r²SCAN+U", "program": "dft", "energy_above_hull_meV_per_atom": 53, "magnetic_order": "ferrimagnetic"}, "notes_on_the_results": {"notes": ["Every transition is moved up by 1.42 eV, which makes the least direct gap 4.45 eV, as in HSE06. The band gap in HSE06 is 4.21 eV, and without a phonon or the flip of a spin nothing is absorbed between the two.", "The transition across r²SCAN+U's least direct gap, at Γ, is weak: its Kane energy 2|p|²/m is 0.03 eV, as a mean over polarisations. The first transition at that point whose mean Kane energy is 1 eV or more lies 1.31 eV higher.", "The polarisations' onsets lie close together: their spread, from where one reaches 1 per μm to where all do, is 0.08 eV.", "Up to 11 eV, the mean ε₂, smoothed by 0.1 eV, has peaks of 1.1 at 5.3 eV, 3.6 at 6.2 eV and 7.1 at 9.1 eV.", "The remaining notes are on the crystal's structure and ground state.", "The crystal lies 53 meV per atom above another structure of this formula, one from the Materials Project in space group Pnma.", "Its opposed Cr moments are equal, as in an antiferromagnet, and it counts as ferrimagnetic only because no symmetry relates their sites."]}, "run_times": {"this_property": ["HSE06 single point with band energies (20 atoms, 32 k-points, bands at 2 k-points, spin-polarised): 37 s on 16 vCPUs (AMD EPYC).", "r²SCAN+U single point with independent-particle optics (20 atoms, 192 k-points, 178 bands, k·p interpolation between the k-points, spin-polarised): 1.8 min on 16 vCPUs (AMD EPYC).", "r²SCAN+U single point with independent-particle optics (20 atoms, 192 k-points, 1 k-point for the optics, 70 empty bands, spin-polarised): 49 s on 16 vCPUs (AMD EPYC).", "Together these used 52 vCPU-minutes."]}}